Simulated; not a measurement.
{"formula": "Fe3Rh4Zn", "space_group": "Pmmm", "property": "magnetic ground state among collinear orders", "method": {"name": "r²SCAN", "program": "dft", "known_error": "On metals of V to Ni other than oxides and halides in our tests, it told rightly whether a magnet has a net moment or is an antiferromagnet in 82 of 96, made strong magnets' net moments 14% too large on average, and gave moments to 13 of 22 that have no magnetic order. Its competing phases and elements may have used any of our builds. Put on one zero, their energies agreed within 0.13 meV per atom in nine of ten, but about one magnetic run in fifty ended in another state."}, "notes": ["The moments are spins alone, and a site's is that within a sphere whose radius is about 0.4 of its atom's shortest bond.", "A label such as Fe1 counts that element's sites, in the structure's order.", "Moments that are too large can reverse the polarisation's sign, as they do in iron.", "r²SCAN puts the magnetic metals Cr, Fe and Co too low in energy beside many of their compounds, so one that has been made can seem unstable, most of all where that element is among its competing phases.", "In our tests r²SCAN made most magnetic metals' net moments too large, a few by over half. A weak moment can be several times too large, and even a large one may not be real."], "caution": "Some of these results are doubtful; see the notes after them.", "structure": {"cell": {"a": 2.994, "b": 4.237, "c": 8.444}, "sites": [["Fe", "1a", 0, 0, 0], ["Fe", "2r", 0, 0.5, 0.2536], ["Rh", "1f", 0.5, 0.5, 0], ["Rh", "1h", 0.5, 0.5, 0.5], ["Rh", "2s", 0.5, 0, 0.2441], ["Zn", "1c", 0, 0, 0.5]], "relaxed_in": "r²SCAN", "starting_structure": "a calculated one from the Alexandria database"}, "values": {"magnetic_order": "ferromagnetic", "kind_of_order_is_decided_in_this_method": true, "net_moment_μB_per_formula_unit": 13.66, "magnetisation_T": 1.49, "site_moments_μB": {"Fe1": 3.47, "Fe2": 3.46, "Rh1": 1.1, "Rh2": 0.75, "Rh3": 0.94, "Zn": -0.04}, "spin_polarisation_at_fermi_level_percent": -47, "list_of_orders": [{"order": "parallel spins", "energy_meV_per_magnetic_atom": 0}, {"order": "spins opposed in none of the Fe1–Fe1 pairs at 2.99 Å, none of the Fe1–Fe2 pairs at 3.01 Å, all of the Fe2–Fe2 pairs at 4.16 Å and none at 4.28 Å", "energy_meV_per_magnetic_atom": 70}, {"order": "spins opposed in all of the Fe1–Fe1 pairs at 2.99 Å, none of the Fe1–Fe2 pairs at 3.01 Å, none of the Fe2–Fe2 pairs at 4.16 Å and none at 4.28 Å", "energy_meV_per_magnetic_atom": 115}]}, "ground_state": {"method": "r²SCAN", "program": "dft", "energy_above_hull_meV_per_atom": 17}, "notes_on_the_results": {"notes": ["By their coarse meshes of k-points, the list's energies can be several meV off.", "The polarisation is averaged over about 0.1 eV, and is negative since it favours the minority spin.", "The crystal lies 17 meV per atom above another structure of this formula, one built by analogy with a form of Sc₃Rh₄Zn, in space group R-3m.", "This is the lowest state found from 18 collinear starts. The list's distances and energies, per Fe, are from rougher runs with fewer k-points, on the structure relaxed from parallel spins. With the two compared states relaxed and with the full k-points, the best other state lies 70 meV per Fe higher. The list leaves out further states, from +121 up.", "The ground state leaves out spin–orbit coupling, which is strong on Rh, and can change or remove the moments, and with them the order and any gap."]}}